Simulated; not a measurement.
{"formula": "ScCo3B", "space_group": "Pm-3m", "property": "orbital make-up of the electronic states", "method": {"name": "r²SCAN, with Löwdin's projections of the states", "program": "our DFT code", "known_error": "In our tests on 61 crystals, our DFT code and VASP agreed within 0.05 eV on a centre and 1 point on a share nine times in ten, but another choice of orbitals often changes a share by 10 to 60% of itself, and typically moves a centre by 0.1 eV, or by 0.3 for an early metal's d and 0.7 for a metal's p."}, "notes": ["Our DFT code projects the states on free atoms' orbitals, made orthogonal by Löwdin's method, and our own script averages over energy, so counts and shares are approximate.", "A shell's centre is the mean energy of the middle 80% of its filled states, over all its element's atoms, and its marks are the means around their 10% and 90% points. Its count includes its share of the bonds, so a formally empty shell has one too.", "Energies are from the Fermi level, and states are counted down to −12 eV, or −17 for Sc 3d and B 2p. A shell may have gaps between its marks, so its centre is a mean and needn't be a level. Weight in a distant band can pull a mark far out, and the centre too.", "Densities of states are of both spins, and are converged to about 5%, except beside narrow peaks and in dips. Those at the Fermi level are averaged over about 0.1 eV, so beside a steep edge they take in its tail.", "The rest of the states lies in shells that aren't named, such as most elements' outer s, or in no orbital, as between the atoms. Most metals' empty p shells aren't projected on, so their neighbours' counts and shares take in part of that weight.", "The d shell of Sc is wide enough to take in part of the neighbours' states, so its weight in the filled states and at the Fermi level can be too high.", "The remaining notes are on the crystal's structure and ground state.", "r²SCAN puts the magnetic metals Cr, Fe and Co too low in energy beside many of their compounds, so one that has been made can seem unstable, most of all where that element is among its competing phases.", "r²SCAN can give a metal moments that are too large, or that the real one lacks, and can choose the wrong order."], "caution": "The crystal's structure or ground state is in some doubt; see the notes after the results.", "structure": {"cell": {"a": 3.849}, "sites": [["Sc", "1a", 0, 0, 0], ["Co", "3c", 0, 0.5, 0.5], ["B", "1b", 0.5, 0.5, 0.5]], "relaxed_in": "r²SCAN", "starting_structure": "a calculated one from the Alexandria database"}, "values": {"filled_shells": {"Sc 3d": {"electrons_per_atom": 1.9, "centre_eV": -2.37, "lower_mark_eV": -4.9, "upper_mark_eV": -0.9}, "Co 3d": {"electrons_per_atom": 7.9, "centre_eV": -2.14, "lower_mark_eV": -4.2, "upper_mark_eV": -0.8}, "B 2p": {"electrons_per_atom": 2.9, "centre_eV": -4.5, "lower_mark_eV": -6.0, "upper_mark_eV": -1.9}}, "states_at_the_fermi_level_per_eV_per_atom": 0.31, "mean_states_per_eV_per_atom_in_ranges_from_the_fermi_level": {"−1.5 to 0 eV": 1.12, "−0.3 to 0 eV": 0.32, "0 to 0.3 eV": 0.37, "0 to 1.5 eV": 0.59}, "shares_at_the_fermi_level_percent": {"Co 3d": 88, "Sc 3d": 4, "B 2p": 3, "the rest": 5}, "states_at_the_fermi_level_per_eV_per_atom_of_its_element": {"Sc 3d": 0.058, "Co 3d": 0.45, "B 2p": 0.052}}, "ground_state": {"method": "r²SCAN", "program": "our DFT code", "energy_above_hull_meV_per_atom": 97, "magnetic_order": "ferrimagnetic", "kind_of_order_is_decided_in_this_method": false}, "notes_on_the_results": {"notes": ["Within 1.5 eV of the Fermi level the density of states, per eV and atom and averaged over about 0.1 eV, is highest (2.13) at −0.95 eV. Within 1.5 eV of the Fermi level it is lowest (0.30) at −0.05 eV.", "The remaining notes are on the crystal's structure and ground state.", "The magnetic order is undecided, since the lowest states are too close to rank with confidence.", "In its magnetic order, a distortion strains the crystal by up to 0.8%, which is averaged out in the structure that is given."]}, "run_times": {"this_property": ["Our DFT code, r²SCAN single point with density of states (10 atoms, 405 k-points, 2,601-point k-mesh for the density of states, spin-polarised): 30 s on 16 vCPUs (Intel Xeon)."]}}